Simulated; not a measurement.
{"formula": "KBaYSi2O7", "space_group": "P2_1/c", "property": "orbital make-up of the electronic states", "method": {"name": "r²SCAN, with Löwdin's projections of the states", "program": "our DFT code", "known_error": "In our tests on 61 crystals, our DFT code and VASP agreed within 0.05 eV on a centre and 1 point on a share nine times in ten, but another choice of orbitals often changes a share by 10 to 60% of itself, and typically moves a centre by 0.1 eV, or by 0.3 for an early metal's d and 0.7 for a metal's p."}, "notes": ["Our DFT code projects the states on free atoms' orbitals, made orthogonal by Löwdin's method, and our own script averages over energy, so counts and shares are approximate.", "A shell's centre is the mean energy of the middle 80% of its filled states, over all its element's atoms, and its marks are the means around their 10% and 90% points. Its count includes its share of the bonds, so a formally empty shell has one too.", "What a shell has below the lowest energy that is counted, as in the 2s bands of N, O and F, is left out, so its count can be short.", "Energies are from the valence-band top, and states are counted down to −12 eV, or −17 for K 3p and Ba 5p. A shell may have gaps between its marks, so its centre is a mean and needn't be a level. Weight in a distant band can pull a mark far out, and the centre too.", "The shares of the highest filled and the lowest empty state are means over any states that are degenerate with them. Those within 0.3 eV can differ, since a flatter band nearby can outweigh that state.", "The empty d shell of Ba is projected on for the shares, and not for the counts.", "The d shells of Ba and Y are wide enough to take in part of the neighbours' states, so their weight in the filled states can be too high.", "These states are calculated without spin–orbit coupling, which would split Ba 5p.", "The remaining notes are on the crystal's structure and ground state.", "The gap in r²SCAN is typically 20 to 30% too narrow, by our tests."], "caution": "Some of these results are doubtful; see the notes after them.", "structure": {"cell": {"a": 9.78, "b": 5.729, "c": 14.237, "beta": 117.01}, "sites": [["K", "4e", 0.0041, 0.2347, 0.1351], ["Ba", "4e", 0.4648, 0.2309, 0.328], ["Y", "4e", 0.2612, 0.2406, 0.5218], ["Si", "4e", 0.171, 0.7447, 0.1464], ["Si", "4e", 0.3265, 0.7287, 0.3786], ["O", "4e", 0.0088, 0.2404, 0.4361], ["O", "4e", 0.1777, 0.7029, 0.7638], ["O", "4e", 0.2577, 0.0013, 0.6513], ["O", "4e", 0.2639, 0.5395, 0.6271], ["O", "4e", 0.2998, 0.0347, 0.9083], ["O", "4e", 0.3239, 0.5807, 0.9612], ["O", "4e", 0.4798, 0.7431, 0.3613]], "relaxed_in": "r²SCAN", "starting_structure": "a measured one from the Crystallography Open Database"}, "values": {"filled_shells": {"K 3p": {"electrons_per_atom": 6.0, "centre_eV": -11.71, "lower_mark_eV": -11.8, "upper_mark_eV": -11.6}, "Ba 5p": {"electrons_per_atom": 5.9, "centre_eV": -10.29, "lower_mark_eV": -10.5, "upper_mark_eV": -9.3}, "Y 4d": {"electrons_per_atom": 1.2, "centre_eV": -2.53, "lower_mark_eV": -5.0, "upper_mark_eV": -0.8}, "Si 3p": {"electrons_per_atom": 0.9, "centre_eV": -3.55, "lower_mark_eV": -5.6, "upper_mark_eV": -1.7}, "O 2p": {"electrons_per_atom": 5.2, "centre_eV": -1.92, "lower_mark_eV": -4.7, "upper_mark_eV": -0.4}}, "shares_within_0.3_eV_of_the_valence_band_top_percent": {"O 2p": 96, "Ba 5d": 1, "Y 4d": 1, "the rest": 2}, "shares_within_0.3_eV_of_the_conduction_band_bottom_percent": {"Ba 5d": 5, "O 2p": 3, "Y 4d": 3, "Si 3p": 1, "the rest": 88}, "shares_of_the_highest_filled_state_percent": {"O 2p": 98, "the rest": 1}, "shares_of_the_lowest_empty_state_percent": {"Ba 5d": 4, "Y 4d": 2, "O 2p": 1, "the rest": 93}}, "ground_state": {"method": "r²SCAN", "program": "our DFT code", "energy_above_hull_meV_per_atom": 0, "magnetic_order": "none"}, "notes_on_the_results": {"notes": ["The highest energy at which K 3p holds most of the states is −11.63 eV, and the next band begins 1.00 eV above that. The highest energy at which Ba 5p holds most of the states is −10.03 eV, and the next band begins 3.25 eV above that.", "The rest of the states lies in shells that aren't named, such as most elements' outer s, or in no orbital, as between the atoms. At the conduction-band bottom it is so large that the named shells are a poor description. Most metals' empty p shells aren't projected on, so their neighbours' counts and shares take in part of that weight."]}, "run_times": {"this_property": ["Our DFT code, r²SCAN single point with density of states, 2 runs (48 atoms, 45 k-points, 300-point k-mesh for the density of states): 2.2 to 2.8 min each on 16 vCPUs (AMD EPYC).", "Of these, the runs added for the analysis of the shells (methods run: r²SCAN) used 45 vCPU-minutes.", "Of these, the runs added for the analysis of the band edges (methods run: r²SCAN) used 36 vCPU-minutes.", "A calculation may also rest on runs that weren't added for it."]}}